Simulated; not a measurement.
{"formula": "Co2Ni", "space_group": "C2/m", "property": "Bader charges", "method": {"name": "r²SCAN, with Bader's analysis of the density", "program": "our DFT code", "known_error": "In our tests on over 100 crystals, our DFT code's and VASP's mean charges of an element differed by 0.01 e in the median, and by about 0.3 e at most, in perchlorates, where our DFT code's match a calculation with all the electrons."}, "notes": ["Sites are numbered by element in the order of the structure's list, and are given only where an element's atoms differ by 0.05 e or more.", "A Bader charge is not an oxidation state: in a salt it's usually smaller, and in an alloy it also counts how the atoms share the space.", "Our own script averages the atoms' charges, and gives any maximum of the density on a bond between two like atoms of a non-metal or metalloid to those atoms.", "Electrons between the atoms, as in an electride, count as an atom's unless the density has a maximum there.", "The remaining notes are on the crystal's structure and ground state.", "r²SCAN puts the magnetic metals Cr, Fe and Co too low in energy beside many of their compounds, so one that has been made can seem unstable, most of all where that element is among its competing phases.", "r²SCAN can give a metal moments that are too large, or that the real one lacks, and can choose the wrong order."], "structure": {"cell": {"a": 7.858, "b": 3.469, "c": 4.955, "beta": 108.91}, "sites": [["Co", "2a", 0, 0, 0], ["Co", "2c", 0, 0, 0.5], ["Co", "4i", 0.3338, 0, 0.1668], ["Ni", "4i", 0.3313, 0, 0.6644]], "relaxed_in": "r²SCAN", "starting_structure": "a calculated one from the Alexandria database"}, "values": {"mean_charges_e": {"Co": 0.09, "Ni": -0.18}, "charges_of_unlike_sites_e": {"Co1": 0.05, "Co2": 0.11, "Co3": 0.1}, "mean_basin_volumes_Å3": {"Co": 10.6, "Ni": 10.8}}, "ground_state": {"method": "r²SCAN", "program": "our DFT code", "energy_above_hull_meV_per_atom": 23, "magnetic_order": "ferromagnetic"}, "notes_on_the_results": {"notes": ["The remaining notes are on the crystal's structure and ground state.", "Another structure of this formula, one from Alexandria in space group Cmcm, lies 8 meV per atom below the crystal."]}, "run_times": {"this_property": ["Our DFT code, r²SCAN single point with Bader charges (6 atoms, 1,470 k-points, spin-polarised): 61 s on 16 vCPUs (AMD EPYC)."]}}